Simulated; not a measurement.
{"material": "amorphous Ba₀.₆Al₀.₄O₁.₂ on GaN", "family": "amorphous insulators on GaN and silicon carbide", "design": {"channel": "GaN", "host": "Ba", "guest": "Al", "share": 0.4, "nitrogen": 0}, "what": "one periodic stack of amorphous Ba₀.₆Al₀.₄O₁.₂ and GaN(0001), with two interfaces", "formula": "Al20Ba30Ga120H18N120O69", "method": "Quenched from the melt with the learned potential PET-MAD, and partly relaxed in r²SCAN with the channel's inner planes held. The barriers use this stack's line-up, HSE06 edges for the channel, and dielectric-dependent PBE0 edges for the vibrating glass. The channel is two mirrored halves, whose backs are capped with hydrogen and face each other across a gap.", "check_against_measurements": {"summary": "Barriers for holes were compared with 18 photoemission values from three groups, mostly of simple oxides on GaN. A change of insulator within one group's values was 0.63 eV off, against 1.03 eV for predicting no change, but among the metal oxides alone it was hardly better than predicting no change. Barriers for electrons failed the same check (1.6 eV off, no better than no change), and oxynitrides, the interface's own dipole and the other properties are unchecked.", "properties": {"barrier for holes": {"bar": "missed, with an error in a change of 0.63 eV, where 0.5 was allowed and predicting no change gives 1.03", "least_change_taken_as_resolved": "0.65 eV"}}, "failed": {"barrier for electrons": "an error in a change of 1.63 eV, against a bar of 0.50 and 1.60 for predicting no change"}}, "caveats": ["The hybrid's gaps of these glasses can miss those of real films by about 2 eV either way. Silica's is 9.9 eV against a measured 8.9 (Afanas'ev and Stesmans, 2000), and MgO's barriers on GaN are 2.3 eV for holes and 0.1 for electrons, against a measured 1.2 and 2.8 (Supardan and colleagues, 2019)."], "caution": "Some of these results are doubtful; see the notes after them.", "quench_ps": 13.8, "barriers_ev": {"electrons": 2.08, "holes": 0.127}, "r2scan_gap_at_one_k_point_ev": 1.468, "largest_force_left_ev_angstrom": 0.066, "structure_from_learned_potential": {"lattice_angstrom": [[9.567, 5.524, 0.0], [-9.567, 5.524, 0.0], [0.0, 0.0, 51.644]], "sites_fractional": [["Ga", 0.0006, 0.5039, 0.5458], ["Ga", 0.1673, 0.8326, 0.545], ["Ga", 0.0047, 0.0016, 0.5416], ["Ga", 0.1705, 0.3347, 0.5421], ["Ga", 0.3309, 0.6634, 0.5419], ["Ga", 0.3369, 0.1722, 0.5437], ["Ga", 0.5014, 0.5013, 0.5431], ["Ga", 0.6687, 0.8391, 0.5465], ["Ga", 0.5004, 0.9995, 0.536], ["Ga", 0.6668, 0.3383, 0.543], ["Ga", 0.8367, 0.6695, 0.5447], ["Ga", 0.8375, 0.1651, 0.5359], ["N", 0.1662, 0.6667, 0.5307], ["N", 0.3343, 0.0031, 0.5318], ["N", 0.1718, 0.1698, 0.5298], ["N", 0.3352, 0.4989, 0.5295], ["N", 0.501, 0.8331, 0.5306], ["N", 0.5004, 0.335, 0.53], ["N", 0.6684, 0.6716, 0.5327], ["N", 0.8347, 0.9981, 0.5298], ["N", 0.6698, 0.1684, 0.5309], ["N", 0.8338, 0.5006, 0.5311], ["N", 0.0036, 0.8347, 0.5305], ["N", 0.0022, 0.3366, 0.5317], ["Ga", 0.1662, 0.6668, 0.4933], ["Ga", 0.3302, 0.9999, 0.4926], ["Ga", 0.1675, 0.1672, 0.4926], ["Ga", 0.3342, 0.4997, 0.4924], ["Ga", 0.5005, 0.8308, 0.4924], ["Ga", 0.4994, 0.3338, 0.4928], ["Ga", 0.6674, 0.6672, 0.4941], ["Ga", 0.8331, 0.997, 0.492], ["Ga", 0.6672, 0.1688, 0.4914], ["Ga", 0.8342, 0.5011, 0.4935], ["Ga", 0.0002, 0.8325, 0.4932], ["Ga", 0.003, 0.337, 0.4925], ["N", 0.0, 0.5, 0.4806], ["N", 0.1667, 0.8333, 0.4806], ["N", 0.0, 0.0, 0.4806], ["N", 0.1667, 0.3333, 0.4806], ["N", 0.3333, 0.6667, 0.4806], ["N", 0.3333, 0.1667, 0.4806], ["N", 0.5, 0.5, 0.4806], ["N", 0.6667, 0.8333, 0.4806], ["N", 0.5, 0.0, 0.4806], ["N", 0.6667, 0.3333, 0.4806], ["N", 0.8333, 0.6667, 0.4806], ["N", 0.8333, 0.1667, 0.4806], ["Ga", 0.0, 0.5, 0.4427], ["Ga", 0.1667, 0.8333, 0.4427], ["Ga", 0.0, 0.0, 0.4427], ["Ga", 0.1667, 0.3333, 0.4427], ["Ga", 0.3333, 0.6667, 0.4427], ["Ga", 0.3333, 0.1667, 0.4427], ["Ga", 0.5, 0.5, 0.4427], ["Ga", 0.6667, 0.8333, 0.4427], ["Ga", 0.5, 0.0, 0.4427], ["Ga", 0.6667, 0.3333, 0.4427], ["Ga", 0.8333, 0.6667, 0.4427], ["Ga", 0.8333, 0.1667, 0.4427], ["N", 0.1667, 0.6667, 0.4303], ["N", 0.3333, 1.0, 0.4303], ["N", 0.1667, 0.1667, 0.4303], ["N", 0.3333, 0.5, 0.4303], ["N", 0.5, 0.8333, 0.4303], ["N", 0.5, 0.3333, 0.4303], ["N", 0.6667, 0.6667, 0.4303], ["N", 0.8333, 1.0, 0.4303], ["N", 0.6667, 0.1667, 0.4303], ["N", 0.8333, 0.5, 0.4303], ["N", 0.0, 0.8333, 0.4303], ["N", 1.0, 0.3333, 0.4303], ["Ga", 0.1667, 0.6667, 0.3924], ["Ga", 0.3333, 1.0, 0.3924], ["Ga", 0.1667, 0.1667, 0.3924], ["Ga", 0.3333, 0.5, 0.3924], ["Ga", 0.5, 0.8333, 0.3924], ["Ga", 0.5, 0.3333, 0.3924], ["Ga", 0.6667, 0.6667, 0.3924], ["Ga", 0.8333, 1.0, 0.3924], ["Ga", 0.6667, 0.1667, 0.3924], ["Ga", 0.8333, 0.5, 0.3924], ["Ga", 0.0, 0.8333, 0.3924], ["Ga", 1.0, 0.3333, 0.3924], ["N", 0.0, 0.5, 0.38], ["N", 0.1667, 0.8333, 0.38], ["N", 0.0, 0.0, 0.38], ["N", 0.1667, 0.3333, 0.38], ["N", 0.3333, 0.6667, 0.38], ["N", 0.3333, 0.1667, 0.38], ["N", 0.5, 0.5, 0.38], ["N", 0.6667, 0.8333, 0.38], ["N", 0.5, 0.0, 0.38], ["N", 0.6667, 0.3333, 0.38], ["N", 0.8333, 0.6667, 0.38], ["N", 0.8333, 0.1667, 0.38], ["Ga", 0.0, 0.5, 0.3421], ["Ga", 0.1667, 0.8333, 0.3421], ["Ga", 0.0, 0.0, 0.3421], ["Ga", 0.1667, 0.3333, 0.3421], ["Ga", 0.3333, 0.6667, 0.3421], ["Ga", 0.3333, 0.1667, 0.3421], ["Ga", 0.5, 0.5, 0.3421], ["Ga", 0.6667, 0.8333, 0.3421], ["Ga", 0.5, 0.0, 0.3421], ["Ga", 0.6667, 0.3333, 0.3421], ["Ga", 0.8333, 0.6667, 0.3421], ["Ga", 0.8333, 0.1667, 0.3421], ["N", 0.1667, 0.6667, 0.3297], ["N", 0.3333, 1.0, 0.3297], ["N", 0.1667, 0.1667, 0.3297], ["N", 0.3333, 0.5, 0.3297], ["N", 0.5, 0.8333, 0.3297], ["N", 0.5, 0.3333, 0.3297], ["N", 0.6667, 0.6667, 0.3297], ["N", 0.8333, 1.0, 0.3297], ["N", 0.6667, 0.1667, 0.3297], ["N", 0.8333, 0.5, 0.3297], ["N", 0.0, 0.8333, 0.3297], ["N", 1.0, 0.3333, 0.3297], ["H", 0.3333, 1.0, 0.31], ["H", 0.1667, 0.1667, 0.31], ["H", 0.3333, 0.5, 0.31], ["H", 0.5, 0.8333, 0.31], ["H", 0.6667, 0.6667, 0.31], ["H", 0.6667, 0.1667, 0.31], ["H", 0.8333, 0.5, 0.31], ["H", 0.0, 0.8333, 0.31], ["H", 1.0, 0.3333, 0.31], ["Ga", 0.0014, 0.4954, 0.0012], ["Ga", 0.1673, 0.8316, 0.9998], ["Ga", 0.0017, 0.9973, 0.0002], ["Ga", 0.1665, 0.3289, 0.0006], ["Ga", 0.3338, 0.6667, 0.9994], ["Ga", 0.3357, 0.1661, 0.001], ["Ga", 0.4995, 0.5004, 0.9974], ["Ga", 0.6668, 0.8304, 0.9994], ["Ga", 0.499, 0.9972, 0.9993], ["Ga", 0.6677, 0.337, 0.9966], ["Ga", 0.8388, 0.6646, 0.9997], ["Ga", 0.832, 0.1651, 0.0074], ["N", 0.1691, 0.6659, 0.0126], ["N", 0.3335, 0.9972, 0.0125], ["N", 0.1663, 0.1639, 0.0135], ["N", 0.3323, 0.4998, 0.0114], ["N", 0.501, 0.8314, 0.0122], ["N", 0.5016, 0.3365, 0.0116], ["N", 0.6699, 0.665, 0.0114], ["N", 0.8327, 0.997, 0.0123], ["N", 0.6644, 0.1665, 0.0115], ["N", 0.8341, 0.4959, 0.0125], ["N", 0.0027, 0.8328, 0.0125], ["N", 0.0008, 0.3298, 0.0135], ["Ga", 0.1678, 0.6673, 0.0503], ["Ga", 0.3328, 0.9994, 0.0502], ["Ga", 0.1669, 0.1662, 0.0506], ["Ga", 0.3342, 0.5006, 0.0497], ["Ga", 0.4999, 0.833, 0.05], ["Ga", 0.5007, 0.3347, 0.0495], ["Ga", 0.667, 0.6656, 0.0495], ["Ga", 0.8333, 0.9974, 0.051], ["Ga", 0.6639, 0.1672, 0.0505], ["Ga", 0.8326, 0.4991, 0.0499], ["Ga", 0.0006, 0.8329, 0.0502], ["Ga", 0.0021, 0.3349, 0.0515], ["N", 0.0, 0.5, 0.0627], ["N", 0.1667, 0.8333, 0.0627], ["N", 0.0, 0.0, 0.0627], ["N", 0.1667, 0.3333, 0.0627], ["N", 0.3333, 0.6667, 0.0627], ["N", 0.3333, 0.1667, 0.0627], ["N", 0.5, 0.5, 0.0627], ["N", 0.6667, 0.8333, 0.0627], ["N", 0.5, 0.0, 0.0627], ["N", 0.6667, 0.3333, 0.0627], ["N", 0.8333, 0.6667, 0.0627], ["N", 0.8333, 0.1667, 0.0627], ["Ga", 0.0, 0.5, 0.1006], ["Ga", 0.1667, 0.8333, 0.1006], ["Ga", 0.0, 0.0, 0.1006], ["Ga", 0.1667, 0.3333, 0.1006], ["Ga", 0.3333, 0.6667, 0.1006], ["Ga", 0.3333, 0.1667, 0.1006], ["Ga", 0.5, 0.5, 0.1006], ["Ga", 0.6667, 0.8333, 0.1006], ["Ga", 0.5, 0.0, 0.1006], ["Ga", 0.6667, 0.3333, 0.1006], ["Ga", 0.8333, 0.6667, 0.1006], ["Ga", 0.8333, 0.1667, 0.1006], ["N", 0.1667, 0.6667, 0.113], ["N", 0.3333, 1.0, 0.113], ["N", 0.1667, 0.1667, 0.113], ["N", 0.3333, 0.5, 0.113], ["N", 0.5, 0.8333, 0.113], ["N", 0.5, 0.3333, 0.113], ["N", 0.6667, 0.6667, 0.113], ["N", 0.8333, 1.0, 0.113], ["N", 0.6667, 0.1667, 0.113], ["N", 0.8333, 0.5, 0.113], ["N", 0.0, 0.8333, 0.113], ["N", 1.0, 0.3333, 0.113], ["Ga", 0.1667, 0.6667, 0.1509], ["Ga", 0.3333, 1.0, 0.1509], ["Ga", 0.1667, 0.1667, 0.1509], ["Ga", 0.3333, 0.5, 0.1509], ["Ga", 0.5, 0.8333, 0.1509], ["Ga", 0.5, 0.3333, 0.1509], ["Ga", 0.6667, 0.6667, 0.1509], ["Ga", 0.8333, 1.0, 0.1509], ["Ga", 0.6667, 0.1667, 0.1509], ["Ga", 0.8333, 0.5, 0.1509], ["Ga", 0.0, 0.8333, 0.1509], ["Ga", 1.0, 0.3333, 0.1509], ["N", 0.0, 0.5, 0.1633], ["N", 0.1667, 0.8333, 0.1633], ["N", 0.0, 0.0, 0.1633], ["N", 0.1667, 0.3333, 0.1633], ["N", 0.3333, 0.6667, 0.1633], ["N", 0.3333, 0.1667, 0.1633], ["N", 0.5, 0.5, 0.1633], ["N", 0.6667, 0.8333, 0.1633], ["N", 0.5, 0.0, 0.1633], ["N", 0.6667, 0.3333, 0.1633], ["N", 0.8333, 0.6667, 0.1633], ["N", 0.8333, 0.1667, 0.1633], ["Ga", 0.0, 0.5, 0.2012], ["Ga", 0.1667, 0.8333, 0.2012], ["Ga", 0.0, 0.0, 0.2012], ["Ga", 0.1667, 0.3333, 0.2012], ["Ga", 0.3333, 0.6667, 0.2012], ["Ga", 0.3333, 0.1667, 0.2012], ["Ga", 0.5, 0.5, 0.2012], ["Ga", 0.6667, 0.8333, 0.2012], ["Ga", 0.5, 0.0, 0.2012], ["Ga", 0.6667, 0.3333, 0.2012], ["Ga", 0.8333, 0.6667, 0.2012], ["Ga", 0.8333, 0.1667, 0.2012], ["N", 0.1667, 0.6667, 0.2136], ["N", 0.3333, 1.0, 0.2136], ["N", 0.1667, 0.1667, 0.2136], ["N", 0.3333, 0.5, 0.2136], ["N", 0.5, 0.8333, 0.2136], ["N", 0.5, 0.3333, 0.2136], ["N", 0.6667, 0.6667, 0.2136], ["N", 0.8333, 1.0, 0.2136], ["N", 0.6667, 0.1667, 0.2136], ["N", 0.8333, 0.5, 0.2136], ["N", 0.0, 0.8333, 0.2136], ["N", 1.0, 0.3333, 0.2136], ["H", 0.3333, 1.0, 0.2333], ["H", 0.1667, 0.1667, 0.2333], ["H", 0.3333, 0.5, 0.2333], ["H", 0.5, 0.8333, 0.2333], ["H", 0.6667, 0.6667, 0.2333], ["H", 0.6667, 0.1667, 0.2333], ["H", 0.8333, 0.5, 0.2333], ["H", 0.0, 0.8333, 0.2333], ["H", 1.0, 0.3333, 0.2333], ["Ba", 0.4813, 0.1647, 0.9315], ["O", 0.6157, 0.5675, 0.8748], ["O", 0.35, 0.7478, 0.6577], ["Ba", 0.2437, 0.9583, 0.6291], ["Al", 0.0304, 0.1832, 0.7958], ["Ba", 0.8973, 0.446, 0.8807], ["O", 0.9504, 0.6494, 0.7399], ["O", 0.9598, 0.3935, 0.731], ["Ba", 0.8437, 0.2016, 0.6842], ["O", 0.0167, 0.7045, 0.6253], ["O", 0.5329, 0.3271, 0.6263], ["O", 0.927, 0.7719, 0.8288], ["Al", 0.9287, 0.5247, 0.7162], ["Al", 0.2496, 0.1292, 0.7656], ["O", 0.2347, 0.0556, 0.7345], ["O", 0.3898, 0.8167, 0.7769], ["O", 0.6235, 0.3082, 0.5769], ["Ba", 0.794, 0.9575, 0.7473], ["Ba", 0.2167, 0.4185, 0.8407], ["O", 0.3135, 0.1555, 0.966], ["O", 0.8446, 0.0889, 0.8006], ["Ba", 0.8344, 0.9996, 0.9317], ["O", 0.617, 0.8232, 0.8628], ["O", 0.9067, 0.0306, 0.6545], ["Al", 0.3341, 0.4922, 0.5913], ["O", 0.1947, 0.0905, 0.6716], ["O", 0.0914, 0.3014, 0.8864], ["Al", 0.1664, 0.1564, 0.9552], ["Al", 0.1669, 0.1747, 0.5907], ["Al", 0.0103, 0.6723, 0.5922], ["O", 0.4786, 0.4714, 0.5794], ["O", 0.1402, 0.1369, 0.6227], ["O", 0.1685, 0.7952, 0.963], ["Ba", 0.6922, 0.54, 0.9317], ["O", 0.1515, 0.3007, 0.9655], ["O", 0.1263, 0.0479, 0.8735], ["Al", 0.6394, 0.726, 0.8877], ["Ba", 0.46, 0.5869, 0.668], ["Al", 0.092, 0.1484, 0.6551], ["O", 0.7205, 0.7375, 0.6543], ["O", 0.6581, 0.3391, 0.962], ["O", 0.0074, 0.0086, 0.9647], ["Ba", 0.3815, 0.8178, 0.8726], ["Ba", 0.435, 0.9922, 0.739], ["Al", 0.54, 0.3832, 0.8738], ["O", 0.9975, 0.6014, 0.6867], ["O", 0.5252, 0.6948, 0.9155], ["O", 0.3572, 0.6926, 0.9605], ["O", 0.4269, 0.9545, 0.826], ["Ba", 0.0075, 0.512, 0.7789], ["O", 0.1133, 0.3012, 0.6701], ["O", 0.8571, 0.9012, 0.7038], ["O", 0.3432, 0.6371, 0.5758], ["Ba", 0.1744, 0.4601, 0.9307], ["Ba", 0.6212, 0.4847, 0.7427], ["O", 0.1417, 0.7446, 0.807], ["O", 0.3571, 0.3088, 0.878], ["Ba", 0.3567, 0.5354, 0.7731], ["O", 0.8129, 0.8232, 0.9003], ["O", 0.5606, 0.3292, 0.8421], ["O", 0.3687, 0.3094, 0.7642], ["O", 0.6803, 0.8868, 0.58], ["Ba", 0.4748, 0.8005, 0.6123], ["Ba", 0.9757, 0.8215, 0.7791], ["O", 0.7308, 0.3333, 0.7685], ["Al", 0.4741, 0.9162, 0.6683], ["Ba", 0.5876, 0.8463, 0.8107], ["Ba", 0.8612, 0.8713, 0.6111], ["Al", 0.1843, 0.2075, 0.89], ["O", 0.2855, 0.0173, 0.7857], ["O", 0.4785, 0.9828, 0.9642], ["O", 0.6954, 0.7206, 0.7736], ["O", 0.838, 0.3427, 0.6477], ["O", 0.5028, 0.0195, 0.6391], ["Ba", 0.2097, 0.2631, 0.7148], ["Ba", 0.7982, 0.5472, 0.6542], ["Ba", 0.1134, 0.5214, 0.6477], ["O", 0.1107, 0.3664, 0.7909], ["O", 0.4944, 0.5345, 0.9623], ["O", 0.0245, 0.0381, 0.5756], ["Al", 0.7748, 0.2904, 0.7387], ["O", 0.0717, 0.0964, 0.7704], ["O", 0.3448, 0.5295, 0.6233], ["O", 0.4327, 0.5816, 0.8166], ["O", 0.4542, 0.419, 0.7023], ["O", 0.7037, 0.1154, 0.7323], ["O", 0.0269, 0.4974, 0.9663], ["O", 0.9831, 0.5969, 0.9204], ["O", 0.9038, 0.498, 0.828], ["Al", 0.0083, 0.6328, 0.9535], ["O", 0.6371, 0.3447, 0.8959], ["O", 0.3338, 0.8773, 0.9173], ["O", 0.88, 0.6663, 0.9653], ["O", 0.1688, 0.8209, 0.58], ["O", 0.9951, 0.5141, 0.5806], ["Al", 0.0219, 0.6827, 0.8339], ["Ba", 0.6986, 0.2383, 0.8137], ["Ba", 0.4749, 0.2285, 0.6749], ["Al", 0.7779, 0.8891, 0.6736], ["Al", 0.3124, 0.88, 0.7991], ["Ba", 0.9065, 0.9752, 0.8503], ["O", 0.3306, 0.1857, 0.5806], ["Al", 0.4995, 0.3325, 0.594], ["Ba", 0.6623, 0.5746, 0.8232], ["O", 0.6612, 0.8308, 0.9636], ["O", 0.1662, 0.1535, 0.922], ["Ba", 0.3047, 0.1188, 0.8364], ["O", 0.1143, 0.1722, 0.8239], ["O", 0.743, 0.3855, 0.7129], ["O", 0.1058, 0.6981, 0.8637], ["Al", 0.513, 0.6906, 0.9495], ["Al", 0.3366, 0.8395, 0.9498], ["O", 0.408, 0.9838, 0.6911], ["Ba", 0.0824, 0.8679, 0.7015], ["Ba", 0.0781, 0.8569, 0.9054], ["O", 0.8662, 0.6837, 0.5792], ["O", 0.1881, 0.3355, 0.5785], ["Ba", 0.7099, 0.2061, 0.6129], ["O", 0.6318, 0.9166, 0.6759]]}, "structure_after_r2scan": {"lattice_angstrom": [[9.567, 5.524, 0.0], [-9.567, 5.524, 0.0], [0.0, 0.0, 51.644]], "sites_fractional": [["Ga", 0.9989, 0.5046, 0.5462], ["Ga", 0.1651, 0.8327, 0.5453], ["Ga", 0.0028, 0.0014, 0.5416], ["Ga", 0.1682, 0.3345, 0.5422], ["Ga", 0.331, 0.6651, 0.5432], ["Ga", 0.3345, 0.1721, 0.5442], ["Ga", 0.4991, 0.5015, 0.5439], ["Ga", 0.6673, 0.8421, 0.5467], ["Ga", 0.5, 0.9994, 0.5376], ["Ga", 0.6645, 0.3387, 0.5438], ["Ga", 0.834, 0.6697, 0.5447], ["Ga", 0.835, 0.1634, 0.5377], ["N", 0.166, 0.6673, 0.5312], ["N", 0.3336, 0.0034, 0.5322], ["N", 0.1706, 0.1702, 0.5298], ["N", 0.3335, 0.4998, 0.5301], ["N", 0.4991, 0.8333, 0.5306], ["N", 0.4983, 0.3356, 0.5304], ["N", 0.6656, 0.672, 0.5329], ["N", 0.8338, 0.9985, 0.5296], ["N", 0.6685, 0.169, 0.5313], ["N", 0.8317, 0.5004, 0.5312], ["N", 0.0017, 0.8346, 0.5305], ["N", 0.9996, 0.3361, 0.532], ["Ga", 0.1664, 0.6668, 0.4938], ["Ga", 0.3306, 0.0001, 0.4931], ["Ga", 0.1676, 0.1674, 0.4927], ["Ga", 0.3342, 0.5001, 0.4929], ["Ga", 0.5, 0.8311, 0.4927], ["Ga", 0.4992, 0.334, 0.4931], ["Ga", 0.6669, 0.6674, 0.4944], ["Ga", 0.8331, 0.9976, 0.4922], ["Ga", 0.667, 0.1687, 0.4921], ["Ga", 0.8338, 0.501, 0.4938], ["Ga", 1.0, 0.8326, 0.4933], ["Ga", 0.002, 0.3364, 0.493], ["N", 0.0, 0.5, 0.4806], ["N", 0.1667, 0.8333, 0.4806], ["N", 0.0, 0.0, 0.4806], ["N", 0.1667, 0.3333, 0.4806], ["N", 0.3333, 0.6667, 0.4806], ["N", 0.3333, 0.1667, 0.4806], ["N", 0.5, 0.5, 0.4806], ["N", 0.6667, 0.8333, 0.4806], ["N", 0.5, 0.0, 0.4806], ["N", 0.6667, 0.3333, 0.4806], ["N", 0.8333, 0.6667, 0.4806], ["N", 0.8333, 0.1667, 0.4806], ["Ga", 0.0, 0.5, 0.4427], ["Ga", 0.1667, 0.8333, 0.4427], ["Ga", 0.0, 0.0, 0.4427], ["Ga", 0.1667, 0.3333, 0.4427], ["Ga", 0.3333, 0.6667, 0.4427], ["Ga", 0.3333, 0.1667, 0.4427], ["Ga", 0.5, 0.5, 0.4427], ["Ga", 0.6667, 0.8333, 0.4427], ["Ga", 0.5, 0.0, 0.4427], ["Ga", 0.6667, 0.3333, 0.4427], ["Ga", 0.8333, 0.6667, 0.4427], ["Ga", 0.8333, 0.1667, 0.4427], ["N", 0.1667, 0.6667, 0.4303], ["N", 0.3333, 1.0, 0.4303], ["N", 0.1667, 0.1667, 0.4303], ["N", 0.3333, 0.5, 0.4303], ["N", 0.5, 0.8333, 0.4303], ["N", 0.5, 0.3333, 0.4303], ["N", 0.6667, 0.6667, 0.4303], ["N", 0.8333, 1.0, 0.4303], ["N", 0.6667, 0.1667, 0.4303], ["N", 0.8333, 0.5, 0.4303], ["N", 0.0, 0.8333, 0.4303], ["N", 1.0, 0.3333, 0.4303], ["Ga", 0.1667, 0.6667, 0.3924], ["Ga", 0.3333, 1.0, 0.3924], ["Ga", 0.1667, 0.1667, 0.3924], ["Ga", 0.3333, 0.5, 0.3924], ["Ga", 0.5, 0.8333, 0.3924], ["Ga", 0.5, 0.3333, 0.3924], ["Ga", 0.6667, 0.6667, 0.3924], ["Ga", 0.8333, 1.0, 0.3924], ["Ga", 0.6667, 0.1667, 0.3924], ["Ga", 0.8333, 0.5, 0.3924], ["Ga", 0.0, 0.8333, 0.3924], ["Ga", 1.0, 0.3333, 0.3924], ["N", 0.0, 0.5, 0.38], ["N", 0.1667, 0.8333, 0.38], ["N", 0.0, 0.0, 0.38], ["N", 0.1667, 0.3333, 0.38], ["N", 0.3333, 0.6667, 0.38], ["N", 0.3333, 0.1667, 0.38], ["N", 0.5, 0.5, 0.38], ["N", 0.6667, 0.8333, 0.38], ["N", 0.5, 0.0, 0.38], ["N", 0.6667, 0.3333, 0.38], ["N", 0.8333, 0.6667, 0.38], ["N", 0.8333, 0.1667, 0.38], ["Ga", 0.0, 0.5, 0.3421], ["Ga", 0.1667, 0.8333, 0.3421], ["Ga", 0.0, 0.0, 0.3421], ["Ga", 0.1667, 0.3333, 0.3421], ["Ga", 0.3333, 0.6667, 0.3421], ["Ga", 0.3333, 0.1667, 0.3421], ["Ga", 0.5, 0.5, 0.3421], ["Ga", 0.6667, 0.8333, 0.3421], ["Ga", 0.5, 0.0, 0.3421], ["Ga", 0.6667, 0.3333, 0.3421], ["Ga", 0.8333, 0.6667, 0.3421], ["Ga", 0.8333, 0.1667, 0.3421], ["N", 0.1667, 0.6667, 0.3297], ["N", 0.3333, 1.0, 0.3297], ["N", 0.1667, 0.1667, 0.3297], ["N", 0.3333, 0.5, 0.3297], ["N", 0.5, 0.8333, 0.3297], ["N", 0.5, 0.3333, 0.3297], ["N", 0.6667, 0.6667, 0.3297], ["N", 0.8333, 1.0, 0.3297], ["N", 0.6667, 0.1667, 0.3297], ["N", 0.8333, 0.5, 0.3297], ["N", 0.0, 0.8333, 0.3297], ["N", 1.0, 0.3333, 0.3297], ["H", 0.3333, 1.0, 0.31], ["H", 0.1667, 0.1667, 0.31], ["H", 0.3333, 0.5, 0.31], ["H", 0.5, 0.8333, 0.31], ["H", 0.6667, 0.6667, 0.31], ["H", 0.6667, 0.1667, 0.31], ["H", 0.8333, 0.5, 0.31], ["H", 0.0, 0.8333, 0.31], ["H", 1.0, 0.3333, 0.31], ["Ga", 0.0007, 0.4958, 0.0009], ["Ga", 0.1671, 0.8319, 0.9996], ["Ga", 0.0002, 0.9972, 0.0009], ["Ga", 0.1663, 0.3295, 0.0004], ["Ga", 0.3333, 0.6671, 0.9993], ["Ga", 0.3335, 0.166, 0.0002], ["Ga", 0.4995, 0.501, 0.9978], ["Ga", 0.6664, 0.8309, 0.9997], ["Ga", 0.4979, 0.9972, 0.999], ["Ga", 0.666, 0.3354, 0.9964], ["Ga", 0.8378, 0.6644, 0.9998], ["Ga", 0.832, 0.1654, 0.0071], ["N", 0.1688, 0.6663, 0.0127], ["N", 0.3327, 0.9982, 0.0123], ["N", 0.1661, 0.1647, 0.0136], ["N", 0.332, 0.5004, 0.0116], ["N", 0.5001, 0.8318, 0.0123], ["N", 0.4999, 0.3356, 0.0114], ["N", 0.6698, 0.6655, 0.0117], ["N", 0.8317, 0.9972, 0.0128], ["N", 0.6639, 0.1657, 0.0116], ["N", 0.8329, 0.4949, 0.0125], ["N", 0.0026, 0.8325, 0.0127], ["N", 0.0007, 0.3304, 0.0134], ["Ga", 0.1678, 0.6674, 0.0501], ["Ga", 0.3326, 0.9996, 0.0499], ["Ga", 0.1672, 0.1666, 0.0505], ["Ga", 0.334, 0.5007, 0.0496], ["Ga", 0.4997, 0.8331, 0.0498], ["Ga", 0.5002, 0.3344, 0.0492], ["Ga", 0.667, 0.6657, 0.0495], ["Ga", 0.833, 0.9976, 0.051], ["Ga", 0.6636, 0.1671, 0.0502], ["Ga", 0.8324, 0.4989, 0.0498], ["Ga", 0.0006, 0.8327, 0.0502], ["Ga", 0.0022, 0.335, 0.0512], ["N", 0.0, 0.5, 0.0627], ["N", 0.1667, 0.8333, 0.0627], ["N", 0.0, 0.0, 0.0627], ["N", 0.1667, 0.3333, 0.0627], ["N", 0.3333, 0.6667, 0.0627], ["N", 0.3333, 0.1667, 0.0627], ["N", 0.5, 0.5, 0.0627], ["N", 0.6667, 0.8333, 0.0627], ["N", 0.5, 0.0, 0.0627], ["N", 0.6667, 0.3333, 0.0627], ["N", 0.8333, 0.6667, 0.0627], ["N", 0.8333, 0.1667, 0.0627], ["Ga", 0.0, 0.5, 0.1006], ["Ga", 0.1667, 0.8333, 0.1006], ["Ga", 0.0, 0.0, 0.1006], ["Ga", 0.1667, 0.3333, 0.1006], ["Ga", 0.3333, 0.6667, 0.1006], ["Ga", 0.3333, 0.1667, 0.1006], ["Ga", 0.5, 0.5, 0.1006], ["Ga", 0.6667, 0.8333, 0.1006], ["Ga", 0.5, 0.0, 0.1006], ["Ga", 0.6667, 0.3333, 0.1006], ["Ga", 0.8333, 0.6667, 0.1006], ["Ga", 0.8333, 0.1667, 0.1006], ["N", 0.1667, 0.6667, 0.113], ["N", 0.3333, 1.0, 0.113], ["N", 0.1667, 0.1667, 0.113], ["N", 0.3333, 0.5, 0.113], ["N", 0.5, 0.8333, 0.113], ["N", 0.5, 0.3333, 0.113], ["N", 0.6667, 0.6667, 0.113], ["N", 0.8333, 1.0, 0.113], ["N", 0.6667, 0.1667, 0.113], ["N", 0.8333, 0.5, 0.113], ["N", 0.0, 0.8333, 0.113], ["N", 1.0, 0.3333, 0.113], ["Ga", 0.1667, 0.6667, 0.1509], ["Ga", 0.3333, 1.0, 0.1509], ["Ga", 0.1667, 0.1667, 0.1509], ["Ga", 0.3333, 0.5, 0.1509], ["Ga", 0.5, 0.8333, 0.1509], ["Ga", 0.5, 0.3333, 0.1509], ["Ga", 0.6667, 0.6667, 0.1509], ["Ga", 0.8333, 1.0, 0.1509], ["Ga", 0.6667, 0.1667, 0.1509], ["Ga", 0.8333, 0.5, 0.1509], ["Ga", 0.0, 0.8333, 0.1509], ["Ga", 1.0, 0.3333, 0.1509], ["N", 0.0, 0.5, 0.1633], ["N", 0.1667, 0.8333, 0.1633], ["N", 0.0, 0.0, 0.1633], ["N", 0.1667, 0.3333, 0.1633], ["N", 0.3333, 0.6667, 0.1633], ["N", 0.3333, 0.1667, 0.1633], ["N", 0.5, 0.5, 0.1633], ["N", 0.6667, 0.8333, 0.1633], ["N", 0.5, 0.0, 0.1633], ["N", 0.6667, 0.3333, 0.1633], ["N", 0.8333, 0.6667, 0.1633], ["N", 0.8333, 0.1667, 0.1633], ["Ga", 0.0, 0.5, 0.2012], ["Ga", 0.1667, 0.8333, 0.2012], ["Ga", 0.0, 0.0, 0.2012], ["Ga", 0.1667, 0.3333, 0.2012], ["Ga", 0.3333, 0.6667, 0.2012], ["Ga", 0.3333, 0.1667, 0.2012], ["Ga", 0.5, 0.5, 0.2012], ["Ga", 0.6667, 0.8333, 0.2012], ["Ga", 0.5, 0.0, 0.2012], ["Ga", 0.6667, 0.3333, 0.2012], ["Ga", 0.8333, 0.6667, 0.2012], ["Ga", 0.8333, 0.1667, 0.2012], ["N", 0.1667, 0.6667, 0.2136], ["N", 0.3333, 1.0, 0.2136], ["N", 0.1667, 0.1667, 0.2136], ["N", 0.3333, 0.5, 0.2136], ["N", 0.5, 0.8333, 0.2136], ["N", 0.5, 0.3333, 0.2136], ["N", 0.6667, 0.6667, 0.2136], ["N", 0.8333, 1.0, 0.2136], ["N", 0.6667, 0.1667, 0.2136], ["N", 0.8333, 0.5, 0.2136], ["N", 0.0, 0.8333, 0.2136], ["N", 1.0, 0.3333, 0.2136], ["H", 0.3333, 1.0, 0.2333], ["H", 0.1667, 0.1667, 0.2333], ["H", 0.3333, 0.5, 0.2333], ["H", 0.5, 0.8333, 0.2333], ["H", 0.6667, 0.6667, 0.2333], ["H", 0.6667, 0.1667, 0.2333], ["H", 0.8333, 0.5, 0.2333], ["H", 0.0, 0.8333, 0.2333], ["H", 1.0, 0.3333, 0.2333], ["Ba", 0.4703, 0.1599, 0.9301], ["O", 0.6057, 0.5525, 0.8782], ["O", 0.3366, 0.7341, 0.6596], ["Ba", 0.2392, 0.9586, 0.6296], ["Al", 0.0046, 0.1693, 0.7935], ["Ba", 0.8986, 0.4407, 0.8815], ["O", 0.9228, 0.6419, 0.7393], ["O", 0.9379, 0.3904, 0.7294], ["Ba", 0.8246, 0.1985, 0.6838], ["O", 0.0051, 0.7068, 0.6253], ["O", 0.5188, 0.318, 0.627], ["O", 0.8969, 0.7417, 0.8287], ["Al", 0.8995, 0.5182, 0.7151], ["Al", 0.2287, 0.1194, 0.7654], ["O", 0.2292, 0.0618, 0.7335], ["O", 0.3679, 0.8112, 0.7764], ["O", 0.6164, 0.3071, 0.5774], ["Ba", 0.7645, 0.9384, 0.7451], ["Ba", 0.1517, 0.4154, 0.8373], ["O", 0.3047, 0.1539, 0.9654], ["O", 0.8199, 0.0716, 0.7993], ["Ba", 0.8342, 0.994, 0.9305], ["O", 0.6088, 0.8056, 0.8619], ["O", 0.8891, 0.025, 0.6543], ["Al", 0.3275, 0.4922, 0.5918], ["O", 0.176, 0.086, 0.6718], ["O", 0.1079, 0.3176, 0.886], ["Al", 0.1556, 0.1528, 0.9548], ["Al", 0.1593, 0.1749, 0.591], ["Al", 0.0027, 0.6743, 0.5923], ["O", 0.4739, 0.4715, 0.5802], ["O", 0.1239, 0.1346, 0.6228], ["O", 0.1683, 0.795, 0.9632], ["Ba", 0.6919, 0.5341, 0.9312], ["O", 0.1511, 0.3025, 0.9654], ["O", 0.1158, 0.0513, 0.8717], ["Al", 0.6329, 0.7172, 0.8883], ["Ba", 0.4339, 0.5666, 0.6696], ["Al", 0.0754, 0.1446, 0.6553], ["O", 0.6895, 0.7361, 0.6512], ["O", 0.6518, 0.3307, 0.962], ["O", 0.9996, 0.0086, 0.9659], ["Ba", 0.3705, 0.8047, 0.8699], ["Ba", 0.418, 0.9888, 0.7394], ["Al", 0.5393, 0.3697, 0.8757], ["O", 0.9696, 0.595, 0.6857], ["O", 0.524, 0.694, 0.9163], ["O", 0.3577, 0.6929, 0.9612], ["O", 0.4048, 0.9486, 0.8258], ["Ba", 0.9935, 0.5105, 0.7765], ["O", 0.0947, 0.2963, 0.6704], ["O", 0.8347, 0.8803, 0.7023], ["O", 0.3503, 0.645, 0.5772], ["Ba", 0.1803, 0.4634, 0.93], ["Ba", 0.5971, 0.4726, 0.7451], ["O", 0.1209, 0.7342, 0.8067], ["O", 0.3638, 0.2805, 0.8856], ["Ba", 0.3384, 0.5262, 0.7741], ["O", 0.8081, 0.8153, 0.8998], ["O", 0.5516, 0.3287, 0.8428], ["O", 0.3487, 0.2985, 0.7682], ["O", 0.6804, 0.9065, 0.5792], ["Ba", 0.4962, 0.7894, 0.6174], ["Ba", 0.9495, 0.8092, 0.7798], ["O", 0.7168, 0.3302, 0.7684], ["Al", 0.4555, 0.9058, 0.6694], ["Ba", 0.5677, 0.8432, 0.8086], ["Ba", 0.8611, 0.8739, 0.6113], ["Al", 0.1813, 0.2055, 0.8901], ["O", 0.2555, 0.0028, 0.7855], ["O", 0.4731, 0.9822, 0.9641], ["O", 0.655, 0.7061, 0.7748], ["O", 0.8207, 0.3395, 0.6469], ["O", 0.4879, 0.0026, 0.6393], ["Ba", 0.177, 0.2534, 0.7164], ["Ba", 0.7773, 0.5415, 0.6522], ["Ba", 0.0969, 0.5193, 0.6471], ["O", 0.0795, 0.3498, 0.7868], ["O", 0.4974, 0.5367, 0.9629], ["O", 0.0181, 0.0399, 0.5755], ["Al", 0.7556, 0.2843, 0.7383], ["O", 0.0474, 0.0807, 0.7687], ["O", 0.3294, 0.516, 0.624], ["O", 0.3877, 0.5766, 0.8193], ["O", 0.4249, 0.4098, 0.7055], ["O", 0.6868, 0.1091, 0.7322], ["O", 0.0258, 0.4986, 0.9661], ["O", 0.9797, 0.5988, 0.9205], ["O", 0.9102, 0.4774, 0.8289], ["Al", 0.0077, 0.6347, 0.9532], ["O", 0.6461, 0.3344, 0.896], ["O", 0.3304, 0.8692, 0.9165], ["O", 0.8774, 0.6639, 0.9656], ["O", 0.1585, 0.824, 0.5802], ["O", 0.9932, 0.5185, 0.5809], ["Al", 0.0044, 0.6654, 0.8336], ["Ba", 0.6894, 0.2379, 0.8137], ["Ba", 0.452, 0.222, 0.6782], ["Al", 0.7566, 0.8811, 0.6728], ["Al", 0.2898, 0.872, 0.799], ["Ba", 0.8927, 0.9597, 0.8486], ["O", 0.3232, 0.1857, 0.581], ["Al", 0.4912, 0.3297, 0.5947], ["Ba", 0.6205, 0.5722, 0.8267], ["O", 0.661, 0.8332, 0.9642], ["O", 0.1336, 0.1395, 0.9218], ["Ba", 0.2939, 0.1308, 0.8341], ["O", 0.088, 0.1681, 0.8224], ["O", 0.7144, 0.375, 0.7128], ["O", 0.092, 0.6915, 0.8634], ["Al", 0.5146, 0.6917, 0.95], ["Al", 0.3349, 0.8374, 0.9492], ["O", 0.3834, 0.9738, 0.6909], ["Ba", 0.0678, 0.8617, 0.7013], ["Ba", 0.0741, 0.8506, 0.9018], ["O", 0.8565, 0.6815, 0.5793], ["O", 0.1826, 0.3365, 0.5785], ["Ba", 0.6909, 0.1928, 0.6134], ["O", 0.6163, 0.9149, 0.6779]]}, "definitions": "The barrier for holes is the channel's valence edge less the insulator's, and that for electrons is the insulator's conduction edge less the channel's. By our own rule, the glass's valence edge passes over one filled level for every 20 anions, which in oxides usually puts it 0.2 to 0.7 eV under the highest, and with nitrogen can put it further. Its conduction edge passes over up to as many empty levels that are spread over fewer than ten atoms.", "notes_on_the_results": {"known_limit": "Against 12 measured cases on GaN and SiC, ten of this method's conduction edges were within about 0.8 eV, as often high as low. MgO's was about 3 eV too low, and that of an oxide of Al and Ti 1.5 eV too high. So a change in the barrier for electrons between insulators was no better than predicting none. "}, "run_times": ["r²SCAN and HSE06 on the channel's crystal (4 atoms): 11 s on 16 vCPUs (Intel Xeon).", "melt, quench and vibrations of the glass with PET-MAD, 6 runs (99 atoms): 1,309 to 2,111 s each on 4 vCPUs (AMD EPYC).", "r²SCAN relaxation of the glass in the DFT code, 6 runs (99 atoms): 98 to 584 s each on 16 vCPUs (AMD EPYC).", "levels of the glass in the DFT code, once with HSE06 and twice with dielectric-dependent PBE0, 6 runs (99 atoms): 202 to 371 s each on 16 vCPUs (AMD EPYC).", "melt and quench of the insulator on the channel with PET-MAD, 10 runs (287 atoms): 1,217 to 4,203 s each on 16 vCPUs (AMD EPYC).", "r²SCAN relaxation of the stack in the DFT code, 10 runs (377 atoms): 624 to 1,492 s each on 16 vCPUs (AMD EPYC, Intel Xeon)."]}